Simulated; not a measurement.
{"formula": "K2CdBiH", "space_group": "P2_1/m", "property": "Bader charges", "method": {"name": "r²SCAN+rVV10, with Bader's analysis of the density", "program": "our DFT code", "known_error": "In our tests on over 100 crystals, our DFT code's and VASP's mean charges of an element differed by 0.01 e in the median, and by about 0.3 e at most, in perchlorates, where our DFT code's match a calculation with all the electrons."}, "notes": ["A Bader charge is not an oxidation state: in a salt it's usually smaller, and in an alloy it also counts how the atoms share the space.", "Our own script averages the atoms' charges, and gives any maximum of the density on a bond between two like atoms of a non-metal or metalloid to those atoms.", "The values leave out spin–orbit coupling.", "The remaining notes are on the crystal's structure and ground state.", "The ground state's two gaps alone don't show whether spin–orbit coupling has inverted the bands.", "Without spin–orbit coupling, the gap in r²SCAN+rVV10 of a compound of Pb, Bi or Po can be far wider than the real one, as it is in PbTe and Bi₂Te₃.", "With spin–orbit coupling a gap in r²SCAN+rVV10 is usually too narrow, unless the bands are inverted, so it needn't be nearer the real one than the gap without."], "caution": "The crystal's structure or ground state is in some doubt; see the notes after the results.", "structure": {"cell": {"a": 7.487, "b": 4.887, "c": 8.422, "beta": 108.21}, "sites": [["K", "2e", 0.1289, 0.25, 0.3679], ["K", "2e", 0.2479, 0.25, 0.9508], ["Cd", "2e", 0.5839, 0.25, 0.6814], ["Bi", "2e", 0.6392, 0.25, 0.3265], ["H", "2e", 0.8339, 0.25, 0.8368]], "relaxed_in": "r²SCAN+rVV10", "starting_structure": "a calculated one from the Alexandria database"}, "values": {"mean_charges_e": {"K": 0.76, "Cd": 0.23, "Bi": -1.16, "H": -0.58}, "mean_basin_volumes_Å3": {"K": 24.2, "Cd": 25.9, "Bi": 53.5, "H": 18.5}}, "ground_state": {"method": "r²SCAN+rVV10", "program": "our DFT code", "energy_above_hull_meV_per_atom": 7, "magnetic_order": "none"}, "notes_on_the_results": {"notes": ["The remaining notes are on the crystal's structure and ground state.", "The crystal's relaxation moved far from the starting structure."]}, "run_times": {"this_property": ["Our DFT code, r²SCAN+rVV10 single point with Bader charges (10 atoms, 140 k-points): 11 s on 16 vCPUs (Intel Xeon)."]}}